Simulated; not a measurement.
{"formula": "NiPd2Ag", "space_group": "P4/mmm", "property": "magnetocrystalline anisotropy and orbital moments", "method": {"name": "r²SCAN with spin–orbit coupling, in the projected form, by second variation, summed by tetrahedra", "program": "dft", "known_error": "On 20 ferromagnetic metals in our tests, given their measured structures and orders, it had the measured easy direction for 16 and the anisotropy constant within a factor of two for 10, but another order can reverse its sign. r²SCAN has no unique form for spins that can tilt. On 60 random magnets with small cells, in the DFT code but with smearing, older PAW data and coarser k-meshes, the spin–orbit part in its multicollinear form, which we trust less, differed from the projected form's by a median of 21%, and had the other sign for 6. In the projected form, second variation came within 10% of self-consistent runs for 56 of the 58 of those that had both."}, "notes": ["These values belong to the calculated collinear order, which may well not be the real one, and another order would have others.", "The anisotropy is for 0 K, and includes the dipolar energy. We haven't tested the orbital moments against measurements.", "The remaining notes are on the crystal's structure and ground state.", "r²SCAN can give a metal moments that are too large, or that the real one lacks, and can choose the wrong order."], "caution": "Some of these results are doubtful; see the notes after them.", "structure": {"cell": {"a": 2.803, "c": 7.379}, "sites": [["Ni", "1a", 0, 0, 0], ["Pd", "2h", 0.5, 0.5, 0.2208], ["Ag", "1b", 0, 0, 0.5]], "relaxed_in": "r²SCAN", "starting_structure": "a calculated one from the Alexandria database"}, "values": {"anisotropy_constant_MJ_per_m3": -0.24, "anisotropy_energy_meV_per_magnetic_atom": -0.087, "easy_plane_at_right_angles_to": "c", "direction_is_clear_of_the_k_point_error": false, "orbital_moments_μB": {"spins along c": {"Ni": 0.083, "Pd": 0.028}, "spins along a": {"Ni": 0.078, "Pd": 0.028}}}, "ground_state": {"method": "r²SCAN", "program": "dft", "energy_above_hull_meV_per_atom": 28, "magnetic_order": "antiferromagnetic", "kind_of_order_is_decided_in_this_method": false}, "notes_on_the_results": {"notes": ["In the calculated order, spins are parallel out to 6.27 Å, and opposed in all of the Ni–Ni pairs at 7.38 Å and in all at 7.89 Å. The real crystal's pattern can be another.", "Spin–orbit coupling is added to the collinear state by second variation. In r²SCAN the spin moments within atomic spheres are Ni ±1.09, Pd ±0.25 μB.", "The spins come out lying in the plane at right angles to c. Along c they cost 0.087 meV per magnetic atom more, so K = −0.240 MJ/m³, to within about 0.130 from the k-points and how they are summed. K is too near its error, so which direction is easier isn't settled.", "In meV per magnetic atom, the energy along a less that along c is made of −0.103 from spin–orbit coupling in second variation with smearing, +0.039 from removing the smearing and −0.023 from the dipolar fields between the atoms (without a sample's shape). Half the change in each element's spin–orbit energy is Ni +0.097, Pd −0.214, Ag +0.027. That splits what two elements cause together equally between them, and would add up to the first part if second order were exact.", "Orbital moments are means over a site's atoms, projected on orthogonalised (Löwdin) atomic orbitals, in second variation, and positive where parallel to the atom's spin.", "The elements' parts nearly cancel, so second variation may be far off a self-consistent result.", "The dipolar part is summed over the spin density of the run without spin–orbit coupling. It leaves out each atom's field on itself, taking an atom to be all the points that lie nearest to it.", "In its projected form, r²SCAN sees the spin density only along the direction that is being tested, so a tilt of the spins away from that direction has no exchange field.", "By the DFT code's own check, the state without spin–orbit coupling may be unstable. No lower one was sought, and it could have another anisotropy.", "The finest k-mesh has 13,689 points. The directions' energies are summed on it by tetrahedra, which have no smearing but converge more slowly with the k-mesh. The density, the spin and orbital moments and the elements' shares have a Gaussian smearing of 0.1 eV. The PAW data and the cutoff, of 528 eV, are the defaults of the DFT code.", "The remaining notes are on the crystal's structure and ground state.", "The magnetic order is undecided, since the lowest states are too close to rank with confidence."]}, "run_times": {"this_property": ["r²SCAN single point (8 atoms, 507 k-points, spin-polarised): 18 s on 4 vCPUs (Intel Xeon).", "NumPy and SciPy, dipolar sum over the spin density: 3 s on 4 vCPUs (Intel Xeon).", "r²SCAN single point with force-theorem magnetic anisotropy, continued from the converged state, 2 runs (8 atoms, 507 k-points, spin-polarised): 2.8 min (4,056-point k-mesh for the non-self-consistent bands) and 6.1 min (13,689-point k-mesh for the non-self-consistent bands) on 4 vCPUs (Intel Xeon).", "Together these used 37 vCPU-minutes."]}}